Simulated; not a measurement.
{"formula": "Zr2TaRh", "space_group": "P4/mmm", "property": "electric field gradients and quadrupole couplings", "method": {"name": "r²SCAN", "program": "dft", "known_error": "In our tests on 74 crystals, 83 quadrupole couplings of various elements lay typically 10% from the measured ones, and within 25% four times in five, though small ones can be far off."}, "notes": ["The gradients are for atoms at rest. Vzz is the tensor's principal value of largest size. A coupling is the size of eQVzz/h, for the isotope's tabulated quadrupole moment Q (Stone, IAEA, INDC(NDS)-0833, 2021).", "Spin–orbit coupling is left out, which can move the gradients at and beside Ta. In our tests it moved some heavy elements' by next to nothing, and Bi's in Bi₂Se₃ by over half."], "caution": "Some of these results are doubtful; see the notes after them.", "structure": {"cell": {"a": 3.294, "c": 6.98}, "sites": [["Zr", "2g", 0, 0, 0.2652], ["Ta", "1c", 0.5, 0.5, 0], ["Rh", "1d", 0.5, 0.5, 0.5]], "relaxed_in": "r²SCAN", "starting_structure": "a calculated one from the Alexandria database"}, "values": {"sites": {"Zr": {"Vzz_1e21_V_per_m2": 0.4, "asymmetry": 0.0, "isotope": "91Zr", "quadrupole_coupling_size_MHz": 1.69, "highest_NQR_line_MHz": 0.506}, "Ta": {"Vzz_1e21_V_per_m2": 26.2, "asymmetry": 0.0, "Vzz_axis": "along c", "isotope": "181Ta", "quadrupole_coupling_size_MHz": 2009, "highest_NQR_line_MHz": 430}, "Rh": {"Vzz_1e21_V_per_m2": -5.83, "asymmetry": 0.0}}}, "ground_state": {"method": "r²SCAN", "program": "dft", "energy_above_hull_meV_per_atom": 58, "magnetic_order": "none"}, "notes_on_the_results": {"notes": ["By Löwdin's projections, Ta's d orbitals hold 4.06 electrons, and dxy + dx²−y² − (dxz + dyz)/2 − dz² is −0.10, with z along the axis of Vzz. These counts move charge from anions to cations, so they compare only between sites with like neighbours, and to about 0.03 electron. A positive imbalance makes Vzz more positive, but uneven p orbitals, which aren't counted, often outweigh it.", "At Zr and Rh, a coarser mesh of k-points may change the gradient by up to a quarter, or by 0.04 × 10²¹ V/m² where it is small."]}, "run_times": {"this_property": ["r²SCAN single point with electric field gradients (4 atoms, 12,672 k-points): 15 s on 16 vCPUs (AMD EPYC).", "r²SCAN single point with electric field gradients (4 atoms, 5,184 k-points): 22 s on 4 vCPUs (AMD EPYC).", "r²SCAN single point (4 atoms, 2,744 k-points): 16 s on 4 vCPUs (AMD EPYC).", "Together these used 6.5 vCPU-minutes."]}}